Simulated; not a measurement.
{"formula": "Y2PtGe2", "space_group": "P4/mbm", "property": "orbital make-up of the electronic states", "method": {"name": "r²SCAN, with Löwdin's projections of the states", "program": "our DFT code", "known_error": "In our tests on 61 crystals, our DFT code and VASP agreed within 0.05 eV on a centre and 1 point on a share nine times in ten, but another choice of orbitals often changes a share by 10 to 60% of itself, and typically moves a centre by 0.1 eV, or by 0.3 for an early metal's d and 0.7 for a metal's p."}, "notes": ["Our DFT code projects the states on free atoms' orbitals, made orthogonal by Löwdin's method, and our own script averages over energy, so counts and shares are approximate.", "A shell's centre is the mean energy of the middle 80% of its filled states, over all its element's atoms, and its marks are the means around their 10% and 90% points. Its count includes its share of the bonds, so a formally empty shell has one too.", "Energies are from the Fermi level, and states are counted down to −12 eV, or −17 for Y 4d, Ge 4s and Ge 4p. A shell may have gaps between its marks, so its centre is a mean and needn't be a level. Weight in a distant band can pull a mark far out, and the centre too.", "Densities of states are of both spins, and are converged to about 5%, except beside narrow peaks and in dips. Those at the Fermi level are averaged over about 0.1 eV, so beside a steep edge they take in its tail.", "The rest of the states lies in shells that aren't named, such as most elements' outer s, or in no orbital, as between the atoms. Most metals' empty p shells aren't projected on, so their neighbours' counts and shares take in part of that weight.", "The d shell of Y is wide enough to take in part of the neighbours' states, so its weight in the filled states and at the Fermi level can be too high.", "These states are calculated without spin–orbit coupling, which would split Pt 5d."], "values": {"filled_shells": {"Y 4d": {"electrons_per_atom": 2.2, "centre_eV": -2.45, "lower_mark_eV": -7.6, "upper_mark_eV": -0.4}, "Pt 5d": {"electrons_per_atom": 8.9, "centre_eV": -3.78, "lower_mark_eV": -5.2, "upper_mark_eV": -2.2}, "Ge 4s": {"electrons_per_atom": 1.3, "centre_eV": -9.31, "lower_mark_eV": -10.9, "upper_mark_eV": -5.1}, "Ge 4p": {"electrons_per_atom": 2.9, "centre_eV": -3.38, "lower_mark_eV": -6.3, "upper_mark_eV": -1.4}}, "states_at_the_fermi_level_per_eV_per_atom": 0.42, "mean_states_per_eV_per_atom_in_ranges_from_the_fermi_level": {"−1.5 to 0 eV": 0.42, "−0.3 to 0 eV": 0.41, "0 to 0.3 eV": 0.51, "0 to 1.5 eV": 0.39}, "shares_at_the_fermi_level_percent": {"Y 4d": 59, "Pt 5d": 13, "Ge 4p": 13, "Ge 4s": 4, "the rest": 12}, "states_at_the_fermi_level_per_eV_per_atom_of_its_element": {"Y 4d": 0.61, "Pt 5d": 0.27, "Ge 4s": 0.037, "Ge 4p": 0.13}}, "structure": {"cell": {"a": 6.709, "c": 4.484}, "sites": [["Y", "4g", 0.1734, 0.6734, 0], ["Pt", "2b", 0, 0, 0.5], ["Ge", "4h", 0.3632, 0.8632, 0.5]], "relaxed_in": "r²SCAN", "starting_structure": "a calculated one from the Alexandria database"}, "ground_state": {"method": "r²SCAN", "program": "our DFT code", "energy_above_hull_meV_per_atom": 88, "magnetic_order": "none"}, "notes_on_the_results": {"notes": ["Within 1.5 eV of the Fermi level the density of states, per eV and atom and averaged over about 0.1 eV, is highest (0.70) at +0.30 eV. Within 1.5 eV of the Fermi level it is lowest (0.14) at +0.90 eV.", "The remaining notes are on the crystal's structure and ground state.", "Another structure of this formula, one from Alexandria in space group C2/m, lies 68 meV per atom below the crystal."]}, "run_times": {"this_property": ["Our DFT code, r²SCAN single point with density of states (10 atoms, 288 k-points, 1,500-point k-mesh for the density of states): 36 s on 16 vCPUs (Intel Xeon)."]}}